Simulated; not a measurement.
{"material": "amorphous SiO₂/largely crystalline HfO₂ with an oxide layer of 75% Be and 25% Ti", "family": "dipole layers between amorphous silica and largely crystalline hafnia", "design": {"dopant": "Ti", "codopant": "Be", "share": 75}, "added_cations_1e14_per_cm2": {"Be": 5.44, "Ti": 1.81}, "method": "Learned potentials made this structure. NEP89 quenched the two films, and PET-MAD relaxed them, and then, with every mass set to 25 u, melted the middle of the stack at 5000 K, held it at 3200 K for 4.5 ps, cooled it to 1400 K in 9 ps and then to 100 K, and relaxed it. r²SCAN at 500 eV (PAW, Γ point, dipole correction) then relaxed it for up to 12 steps, towards 0.12 eV/Å. Atoms tagged 0 stayed where the potentials put them, and those tagged 2 moved as one body. The undoped stacks' and crystalline oxides' values were calculated beforehand in the DFT code, with the same PAW files. A threshold shift is the vacuum step of a blank, which is the same stack with a layer of HfO₂, less this stack's.", "check_against_measurements": "This method missed its check: for six elements, differences between mean shifts were 0.32 V off, where 0.25 was allowed and predicting no change gives 0.44. That supports a large change's direction, and not its size. The other quantities are unchecked. No measured shift was compared for Be. Measured with Ti alone, in other stacks: about +0.25 V for 1 nm of its oxide (Maeng et al., Applied Physics Letters 96, 082905, 2010).", "limits": "There is no silicon channel, gate metal or fixed charge, and the layer was put at the interface by hand. The potentials have no explicit long-range electrostatics. PET-MAD's energies favour large dipoles more than r²SCAN's do, so it probably exaggerates differences between layers. The slab's free faces can set its gap. The melt's height is fixed by an assumed volume for each oxide, which the added thickness mostly repeats.", "note": "This is one small glass. Its step scatters from glass to glass by 0.6 to 1.2 V, depending on the layer, so only the mean of many is a prediction. A state's shares are as the DFT code divides it among the atoms, and another division would give other shares.", "zero_of_the_shifts": "The blank only adds HfO₂ to HfO₂, which should shift nothing, yet its vacuum step lies 0.26 ± 0.05 V from that of the stack with no layer, for an unknown cause. So the zero of these shifts is unsure by about that much, and those from the blank were mostly more negative than the measured ones.", "threshold_shift_of_all_cells_V": {"mean": 0.125, "standard_error": 0.074, "cells": 128, "mean_from_the_stack_with_no_layer": 0.389}, "r2SCAN": {"vacuum_step_hafnia_less_silica_eV": -0.967, "slab_gap_eV": 3.645, "highest_filled_state_shares": {"Si": 0.0, "O": 0.95, "Hf": 0.05, "Ti": 0.0, "Be": 0.0}, "lowest_empty_state_shares": {"Si": 0.01, "O": 0.21, "Hf": 0.04, "Ti": 0.74, "Be": 0.0}, "threshold_shift_V": -0.95, "largest_force_left_eV_per_angstrom": 0.102, "dopants": {"Be": {"effective_coordination_number": 2.94, "oxygen_bond_angstrom": 1.556, "share_of_its_oxygens_on_Si": 0.14, "share_of_its_oxygens_on_Hf": 0.57}, "Ti": {"effective_coordination_number": 4.15, "oxygen_bond_angstrom": 1.872, "share_of_its_oxygens_on_Si": 0.44, "share_of_its_oxygens_on_Hf": 0.56}}, "Si_O_Si_bridges": 45, "oxygens_on_one_Si": 6, "O_O_bonds": 0}, "structure_from_the_learned_potentials": {"cell_angstrom": [10.5, 10.5, 28.0], "elements": "Si Si O O Si O Si O O O O O Si O O O Si O O O O Si O O Si O O O O O Si O O O O O O Si O O Si O O O Si O O O O O O Si O Si O O O Si O Si Si O Si Si Si Si Si O Si O Si O O O O Hf O Hf O O Hf O O Hf Hf Hf O Hf Hf O Hf O O O O O O O O Hf Hf O O O Hf Hf O Hf O O O O O Hf O O Hf Hf O O O Hf O O O O O Hf O O O Hf Hf O O O O Hf Hf Hf O O O O Ti O Be O Be Be O Ti O O Be O Be Be O O O O", "tags": "111011001010100101001111001110011000111011100111001000000111101000000110222122221111121121111222212122212212221121122211112111211122212211212121111111111111111111", "positions_angstrom": [[0.545, 8.351, 10.787], [9.913, 4.649, 11.59], [9.734, 7.797, 10.004], [8.092, 8.083, 7.869], [0.204, 2.924, 9.231], [0.139, 8.931, 12.269], [3.524, 4.917, 7.894], [3.116, 3.634, 6.95], [1.41, 9.496, 9.96], [4.098, 6.416, 5.402], [4.676, 10.446, 14.788], [0.769, 2.7, 5.973], [0.644, 10.063, 13.393], [2.774, 8.664, 6.372], [2.64, 6.227, 7.535], [7.555, 1.303, 9.853], [5.498, 5.743, 6.034], [0.236, 4.328, 10.137], [1.29, 6.825, 5.446], [4.812, 10.078, 5.966], [3.748, 8.605, 10.706], [4.402, 4.664, 10.711], [1.634, 7.157, 11.044], [3.346, 0.735, 10.734], [6.309, 0.128, 6.16], [5.06, 5.32, 7.541], [5.934, 7.7, 12.932], [3.99, 5.977, 11.611], [3.399, 4.633, 9.46], [6.863, 2.955, 7.604], [2.055, 2.389, 6.929], [5.147, 2.069, 9.323], [2.179, 9.853, 13.707], [10.346, 6.828, 7.787], [1.585, 2.335, 8.487], [8.13, 5.674, 8.882], [0.552, 0.97, 12.643], [7.287, 0.672, 11.34], [5.768, 1.124, 11.727], [6.619, 6.899, 5.978], [9.96, 1.86, 11.916], [10.233, 1.815, 10.308], [7.429, 6.961, 11.044], [3.594, 10.123, 8.401], [2.75, 7.057, 6.141], [8.328, 4.472, 11.181], [5.931, 4.886, 10.272], [7.325, 9.552, 11.477], [6.418, 1.572, 5.401], [9.166, 7.465, 5.546], [8.469, 1.29, 12.244], [3.431, 10.082, 6.795], [10.021, 4.987, 6.036], [7.791, 7.989, 6.261], [2.642, 0.963, 6.431], [6.151, 4.342, 5.427], [6.517, 0.387, 7.745], [3.115, 7.398, 11.613], [3.224, 7.573, 13.24], [3.008, 9.864, 9.914], [4.584, 1.772, 10.819], [9.66, 3.036, 7.956], [7.415, 5.492, 10.358], [9.029, 7.041, 8.708], [10.364, 6.546, 6.176], [6.956, 3.012, 5.97], [6.589, 1.735, 8.631], [8.534, 3.008, 5.574], [9.867, 3.431, 6.381], [10.193, 3.343, 12.505], [7.309, 8.1, 12.198], [7.341, 9.453, 5.708], [5.96, 7.252, 22.593], [8.352, 9.001, 20.586], [3.152, 0.251, 22.54], [5.597, 3.745, 17.379], [5.631, 2.002, 20.782], [9.769, 0.248, 21.071], [5.96, 0.252, 22.593], [3.103, 9.003, 20.583], [0.124, 6.945, 16.909], [9.656, 1.951, 16.981], [1.714, 0.312, 18.546], [2.93, 2.038, 18.483], [0.277, 3.694, 17.33], [7.104, 9.001, 22.17], [4.202, 7.233, 18.907], [8.129, 1.875, 18.407], [4.518, 7.252, 21.066], [4.096, 2.369, 16.861], [2.972, 9.059, 18.406], [1.642, 2.119, 16.531], [4.724, 9.113, 17.284], [5.631, 5.501, 20.781], [3.102, 2.003, 20.584], [0.71, 0.248, 22.596], [3.102, 5.505, 20.584], [4.286, 5.425, 17.096], [8.4, 3.753, 22.545], [8.097, 5.454, 18.494], [1.856, 5.499, 22.171], [5.96, 3.753, 22.595], [0.381, 9.0, 20.783], [6.999, 3.668, 18.828], [7.105, 5.501, 22.171], [1.855, 1.999, 22.171], [9.454, 5.269, 16.956], [7.105, 2.001, 22.171], [0.71, 3.75, 22.599], [3.151, 3.752, 22.539], [6.954, 7.256, 18.791], [6.928, 2.228, 16.767], [8.352, 2.003, 20.587], [5.583, 7.13, 17.248], [4.665, 7.37, 15.341], [3.152, 7.252, 22.542], [9.768, 7.249, 21.071], [4.519, 3.753, 21.067], [6.937, 0.047, 18.37], [9.515, 3.69, 18.936], [2.111, 9.429, 16.495], [2.831, 5.564, 18.421], [0.38, 5.5, 20.784], [7.425, 8.257, 16.504], [1.455, 5.348, 16.815], [9.516, 7.156, 18.789], [0.38, 2.0, 20.786], [3.435, 9.068, 14.985], [4.283, 3.703, 18.989], [4.287, 0.369, 18.934], [0.712, 7.249, 22.596], [1.857, 8.998, 22.17], [9.768, 3.749, 21.072], [7.7, 0.096, 15.161], [8.401, 7.252, 22.546], [8.401, 0.25, 22.544], [6.004, 2.228, 14.378], [8.222, 8.897, 18.41], [4.52, 0.253, 21.068], [0.384, 0.276, 16.996], [5.63, 9.002, 20.78], [9.484, 0.218, 18.854], [8.352, 5.504, 20.586], [4.217, 3.236, 11.469], [8.564, 9.081, 15.207], [1.756, 7.402, 18.233], [4.718, 1.358, 14.362], [5.141, 4.839, 13.984], [3.014, 2.361, 15.727], [4.94, 3.336, 14.108], [9.746, 9.042, 16.964], [4.802, 6.539, 13.716], [8.405, 8.045, 13.434], [10.297, 10.116, 14.791], [6.942, 1.498, 15.363], [1.735, 3.706, 18.718], [9.725, 7.014, 13.549], [5.449, 10.292, 18.052], [10.173, 7.286, 15.014], [10.071, 5.988, 12.44], [3.61, 2.489, 14.34], [6.742, 5.42, 16.954]]}, "structure_after_r2SCAN": {"cell_angstrom": [10.5, 10.5, 28.0], "elements": "Si Si O O Si O Si O O O O O Si O O O Si O O O O Si O O Si O O O O O Si O O O O O O Si O O Si O O O Si O O O O O O Si O Si O O O Si O Si Si O Si Si Si Si Si O Si O Si O O O O Hf O Hf O O Hf O O Hf Hf Hf O Hf Hf O Hf O O O O O O O O Hf Hf O O O Hf Hf O Hf O O O O O Hf O O Hf Hf O O O Hf O O O O O Hf O O O Hf Hf O O O O Hf Hf Hf O O O O Ti O Be O Be Be O Ti O O Be O Be Be O O O O", "tags": "111011001010100101001111001110011000111011100111001000000111101000000110222122221111121121111222212122212212221121122211112111211122212211212121111111111111111111", "positions_angstrom": [[0.595, 8.249, 10.718], [9.924, 4.519, 11.528], [9.72, 7.767, 10.01], [8.092, 8.083, 7.869], [0.198, 2.852, 9.215], [0.266, 8.787, 12.218], [3.524, 4.917, 7.894], [3.116, 3.634, 6.95], [1.42, 9.419, 9.894], [4.098, 6.416, 5.402], [4.84, 10.212, 14.647], [0.769, 2.7, 5.973], [0.782, 9.918, 13.318], [2.774, 8.664, 6.372], [2.64, 6.227, 7.535], [7.562, 1.294, 9.841], [5.498, 5.743, 6.034], [0.256, 4.237, 10.106], [1.29, 6.825, 5.446], [4.812, 10.078, 5.966], [3.772, 8.535, 10.634], [4.44, 4.541, 10.648], [1.685, 7.036, 10.882], [3.318, 0.66, 10.732], [6.309, 0.128, 6.16], [5.06, 5.32, 7.541], [5.93, 7.661, 12.9], [4.072, 5.907, 11.485], [3.393, 4.566, 9.437], [6.863, 2.955, 7.604], [2.055, 2.389, 6.929], [5.126, 2.013, 9.301], [2.332, 9.772, 13.601], [10.346, 6.828, 7.787], [1.585, 2.335, 8.487], [8.13, 5.674, 8.882], [0.566, 0.84, 12.61], [7.294, 0.587, 11.294], [5.759, 1.012, 11.668], [6.619, 6.899, 5.978], [9.974, 1.73, 11.885], [10.241, 1.717, 10.273], [7.346, 6.869, 10.974], [3.594, 10.123, 8.401], [2.75, 7.057, 6.141], [8.332, 4.383, 11.146], [5.967, 4.71, 10.194], [7.334, 9.464, 11.403], [6.418, 1.572, 5.401], [9.166, 7.465, 5.546], [8.477, 1.178, 12.21], [3.431, 10.082, 6.795], [10.021, 4.987, 6.036], [7.791, 7.989, 6.261], [2.642, 0.963, 6.431], [6.151, 4.342, 5.427], [6.517, 0.387, 7.745], [3.145, 7.296, 11.494], [3.238, 7.415, 13.115], [3.009, 9.804, 9.889], [4.565, 1.678, 10.789], [9.66, 3.036, 7.956], [7.414, 5.397, 10.32], [9.029, 7.041, 8.708], [10.364, 6.546, 6.176], [6.956, 3.012, 5.97], [6.589, 1.735, 8.631], [8.534, 3.008, 5.574], [9.867, 3.431, 6.381], [10.189, 3.222, 12.462], [7.294, 8.009, 12.12], [7.341, 9.453, 5.708], [6.038, 6.787, 22.33], [8.431, 8.536, 20.323], [3.231, -0.214, 22.278], [5.694, 3.297, 17.135], [5.709, 1.537, 20.52], [9.848, -0.217, 20.809], [6.038, -0.213, 22.331], [3.181, 8.537, 20.321], [0.222, 6.533, 16.695], [9.746, 1.523, 16.748], [1.816, -0.133, 18.328], [3.02, 1.586, 18.226], [0.368, 3.267, 17.053], [7.182, 8.536, 21.908], [4.289, 6.774, 18.638], [8.229, 1.439, 18.169], [4.596, 6.786, 20.804], [4.194, 1.913, 16.612], [3.059, 8.611, 18.16], [1.746, 1.679, 16.276], [4.812, 8.684, 17.027], [5.709, 5.036, 20.518], [3.18, 1.538, 20.322], [0.789, -0.217, 22.334], [3.18, 5.04, 20.322], [4.368, 4.963, 16.826], [8.479, 3.287, 22.283], [8.188, 5.004, 18.227], [1.934, 5.034, 21.909], [6.038, 3.288, 22.332], [0.459, 8.535, 20.521], [7.084, 3.24, 18.594], [7.183, 5.036, 21.909], [1.934, 1.534, 21.909], [9.55, 4.853, 16.691], [7.183, 1.535, 21.909], [0.788, 3.284, 22.337], [3.229, 3.286, 22.277], [7.036, 6.804, 18.527], [7.019, 1.782, 16.566], [8.43, 1.537, 20.324], [5.658, 6.674, 16.998], [4.632, 6.984, 15.158], [3.23, 6.787, 22.28], [9.846, 6.784, 20.809], [4.597, 3.287, 20.805], [7.019, -0.404, 18.126], [9.604, 3.252, 18.664], [2.202, 8.99, 16.273], [2.917, 5.104, 18.155], [0.458, 5.034, 20.522], [7.488, 7.859, 16.25], [1.547, 4.93, 16.556], [9.602, 6.706, 18.539], [0.458, 1.535, 20.524], [3.586, 8.823, 14.803], [4.364, 3.25, 18.728], [4.384, -0.077, 18.673], [0.79, 6.784, 22.334], [1.935, 8.533, 21.908], [9.846, 3.284, 20.81], [7.805, -0.241, 14.945], [8.479, 6.787, 22.283], [8.48, -0.215, 22.281], [6.139, 2.015, 14.214], [8.283, 8.459, 18.185], [4.598, -0.212, 20.806], [0.464, -0.144, 16.787], [5.709, 8.537, 20.518], [9.565, -0.214, 18.625], [8.43, 5.038, 20.324], [4.2, 3.141, 11.43], [8.652, 8.736, 15.056], [1.844, 6.956, 18.006], [4.858, 1.124, 14.203], [5.271, 4.614, 13.659], [3.106, 1.985, 15.484], [5.061, 3.105, 13.868], [9.819, 8.627, 16.779], [4.855, 6.307, 13.501], [8.468, 7.851, 13.254], [10.441, 9.849, 14.706], [7.044, 1.147, 15.14], [1.814, 3.256, 18.444], [9.769, 6.843, 13.386], [5.536, 9.865, 17.781], [10.212, 7.006, 14.835], [10.164, 5.872, 12.298], [3.74, 2.242, 14.122], [6.829, 4.976, 16.693]]}, "run_times": ["melt and quench of 2 cells with the learned potential PET-MAD, 64 runs (162 atoms): 3,351 to 7,059 s each on 4 vCPUs (AMD EPYC).", "r²SCAN relaxation, 128 runs (162 atoms): 124 to 1,234 s each on 16 vCPUs (AMD EPYC, Intel Xeon).", "HSE06 single point, 4 runs (162 atoms): 381 to 1,154 s each on 16 vCPUs (AMD EPYC, Intel Xeon)."]}